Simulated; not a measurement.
{"formula": "RbCeBeSe3", "space_group": "P2_1/m", "property": "magnetic ground state among collinear orders", "method": {"name": "r²SCAN+rVV10", "program": "dft", "known_error": "On compounds of Ce, Yb and the actinides in our tests, it told rightly whether a magnet has a net moment or is an antiferromagnet in 29 of 41, and gave moments to 30 of 43 that have no magnetic order. Its competing phases and elements may have used any of our builds. Put on one zero, their energies agreed within 0.13 meV per atom in nine of ten, but about one magnetic run in fifty ended in another state."}, "notes": ["The moments are spins alone, and a site's is that within a sphere whose radius is about 0.4 of its atom's shortest bond.", "r²SCAN leaves the 4f electron of trivalent Ce at the Fermi level, which can make an insulator a metal. A partly filled 4f shell has several states in r²SCAN, and a calculation can end in one that is up to 0.1 eV per atom above the lowest.", "The moment on Ce is the spin alone, without the orbital moment, which opposes the spin and is usually larger."], "caution": "Some of these results are doubtful; see the notes after them.", "values": {"magnetic_order": "ferromagnetic", "kind_of_order_is_decided_in_this_method": false, "net_moment_μB_per_formula_unit": 1.0, "magnetisation_T": 0.065, "site_moments_μB": {"Ce": 1.0}, "list_of_orders": [{"order": "spins opposed in none of the Ce–Ce pairs at 4.14 Å, none at 4.23 Å and half at 8.00 Å", "energy_meV_per_magnetic_atom": -0.5}, {"order": "spins opposed in none of the Ce–Ce pairs at 4.14 Å, all at 4.23 Å and half at 8.00 Å", "energy_meV_per_magnetic_atom": -0.2}, {"order": "parallel spins", "energy_meV_per_magnetic_atom": 0}, {"order": "spins opposed in all of the Ce–Ce pairs at 4.14 Å, half at 4.23 Å and half at 8.00 Å", "energy_meV_per_magnetic_atom": 0.1}]}, "structure": {"cell": {"a": 9.576, "b": 4.145, "c": 9.475, "beta": 106.49}, "sites": [["Rb", "2e", 0.195, 0.25, 0.2328], ["Ce", "2e", 0.6678, 0.25, 0.1549], ["Be", "2e", 0.0733, 0.25, 0.6066], ["Se", "2e", 0.1115, 0.25, 0.8449], ["Se", "2e", 0.5447, 0.25, 0.8323], ["Se", "2e", 0.8391, 0.25, 0.4762]], "relaxed_in": "r²SCAN+rVV10", "starting_structure": "a calculated one from the Alexandria database"}, "ground_state": {"method": "r²SCAN+rVV10", "program": "dft", "energy_above_hull_meV_per_atom": 82}, "notes_on_the_results": {"notes": ["By their coarse meshes of k-points, the list's energies can be several meV off.", "The lowest orders that were compared lie within 1 meV per magnetic atom of each other, so in this method the crystal would order only below about 10 K, if at all, unless other pairs of spins couple more strongly.", "The magnetic order is undecided, since the lowest states are too close to rank with confidence. One of them has opposed spins and no net moment, and the values are for another.", "This is the lowest state found from ten collinear starts. The list's distances and energies, per Ce, are from rougher runs with fewer k-points, on the structure relaxed from parallel spins. With the full k-points, and relaxed only where that promised a gain, the best other state lies within 0.1 meV per Ce of it. In the rougher runs, an opposed order at +0.1 meV per Ce has a gap in r²SCAN+rVV10 that is 0.06 eV wider than parallel spins'. The list leaves out further states, from +0.1 up.", "Beside the open 4f shell of trivalent Ce, the gap in r²SCAN+rVV10 usually opens at the 4f levels, and one of this size was typically a third of HSE06's in our tests."]}}